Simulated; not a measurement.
{"formula": "ZnS2O7", "space_group": "P-1", "property": "electronic permittivity and Born charges", "method": {"name": "HSE06 perturbation theory, with the ions held, on the structure from r²SCAN", "program": "dft", "known_error": "In our tests of HSE06 on 19 crystals without moments, the electronic permittivity was typically 2% from the measured one, and at worst 35% too low."}, "notes": ["The indices and the reflectance, at normal incidence, hold well below the gap and above the vibrations, and the polarisability is by Clausius and Mossotti's relation. A single permittivity is a mean over directions, and the single index and the reflectance follow from the mean electronic permittivity. The principal indices are listed lowest first, and the birefringence is their spread.", "Tensors have x along a and y in the plane of a and b, and a Born tensor is that of the atom at its site's listed position, with a row for each direction of the field. An element's sites are numbered in the structure's order.", "The structure's stability wasn't tested in HSE06.", "The remaining notes are on the crystal's structure and ground state.", "The gap in r²SCAN is typically 20 to 30% too narrow, by our tests."], "values": {"electronic_permittivity": 2.4, "refractive_index": 1.55, "principal_refractive_indices": [1.534, 1.555, 1.561], "birefringence": 0.028, "reflectance_below_the_gap": 0.047, "electronic_polarisability_Å3_per_formula_unit": 10.1, "electronic_permittivity_tensor": [[2.42, 0.02, -0.01], [0.02, 2.41, 0.03], [-0.01, 0.03, 2.38]], "born_charges_e": [{"site": "Zn1", "mean": 2.75, "tensor": [[2.78, 0.04, -0.31], [-0.23, 3.03, -0.09], [0.38, 0.14, 2.44]]}, {"site": "Zn2", "mean": 2.49, "tensor": [[2.9, -0.23, 0.17], [-0.14, 1.74, -0.01], [-0.46, 0.03, 2.84]]}, {"site": "S1", "mean": 3.61, "tensor": [[3.55, -0.12, -0.04], [0.44, 3.74, 0.05], [0.12, -0.52, 3.53]]}, {"site": "S2", "mean": 3.55, "tensor": [[3.62, 0.27, 0.01], [-0.08, 3.67, 0.39], [-0.28, 0.66, 3.36]]}, {"site": "O1", "mean": -1.45, "tensor": [[-0.85, 0.04, -0.02], [0.02, -2.08, 0.88], [-0.08, 0.84, -1.41]]}, {"site": "O2", "mean": -1.37, "tensor": [[-1.83, 0.51, 0.27], [0.74, -1.29, -0.27], [0.39, -0.37, -1.0]]}, {"site": "O3", "mean": -1.32, "tensor": [[-1.47, -0.14, 0.57], [-0.18, -0.9, 0.07], [0.65, 0.17, -1.59]]}, {"site": "O4", "mean": -1.37, "tensor": [[-2.04, 0.54, -0.43], [0.28, -0.92, 0.14], [-0.52, 0.32, -1.15]]}, {"site": "O5", "mean": -1.54, "tensor": [[-1.05, -0.67, -0.22], [-0.64, -2.48, -0.42], [-0.21, -0.49, -1.08]]}, {"site": "O6", "mean": -1.4, "tensor": [[-1.62, -0.42, -0.64], [-0.51, -1.16, -0.51], [-0.58, -0.38, -1.42]]}, {"site": "O7", "mean": -1.33, "tensor": [[-1.14, 0.09, 0.56], [0.12, -0.97, -0.28], [0.55, -0.31, -1.88]]}]}, "structure": {"cell": {"a": 4.872, "b": 7.019, "c": 8.162, "alpha": 93.37, "beta": 94.23, "gamma": 107.41}, "sites": [["Zn", "1a", 0, 0, 0], ["Zn", "1h", 0.5, 0.5, 0.5], ["S", "2i", 0.0259, 0.6528, 0.2732], ["S", "2i", 0.3626, 0.7445, 0.8147], ["O", "2i", 0.0977, 0.8241, 0.1778], ["O", "2i", 0.1425, 0.8444, 0.8191], ["O", "2i", 0.1228, 0.3228, 0.5833], ["O", "2i", 0.2654, 0.5736, 0.3048], ["O", "2i", 0.2092, 0.5135, 0.8567], ["O", "2i", 0.4131, 0.1934, 0.0498], ["O", "2i", 0.4609, 0.7342, 0.6521]], "relaxed_in": "r²SCAN", "starting_structure": "a guess, made by putting other elements into another crystal's structure, and relaxing or resizing it with learned potentials"}, "ground_state": {"method": "r²SCAN", "program": "dft", "energy_above_hull_meV_per_atom": 0, "magnetic_order": "none"}, "run_times": {"this_property": ["HSE06 single point (20 atoms, 12 k-points): 9 s on 16 vCPUs (AMD EPYC).", "HSE06 DFPT permittivity and Born charges with their ground state (20 atoms, 12 k-points, further k-points of its own for the field's response): 66 s on 16 vCPUs (AMD EPYC).", "Together these used 20 vCPU-minutes."]}}